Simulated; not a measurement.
{"formula": "Ca2MgSi2O7", "space_group": "P-42_1m", "property": "the elastic constants, and the bulk, shear and Young's moduli, in a hybrid", "method": {"name": "small strains in a hybrid, starting from the crystal as relaxed in r²SCAN0", "program": "dft", "run_in": "r²SCAN0", "as_run": ["The DFT code strained the relaxed crystal in r²SCAN0. Its stresses are corrected for a coarse k-mesh by runs of r²SCAN."], "in_general": "The crystal is strained slightly along each independent direction, in the hybrid that relaxed it and its own magnetic order. Each cell's atoms are relaxed on a coarse k-mesh, and r²SCAN's change of stress on a fine one corrects for that, except in a magnetic or correlated insulator, or where a strain nearly closes r²SCAN's gap. The moduli are Hill's means at 0 K. The DFT code relaxes the crystal and each strained cell's atoms, and gives the stresses. Our own scripts combine them and fit the constants."}, "notes": ["The DFT code strained the relaxed crystal in r²SCAN0. Its stresses are corrected for a coarse k-mesh by runs of r²SCAN."], "structure": {"cell": {"a": 7.788, "c": 4.964}, "sites": [["Ca", "4e", 0.1681, 0.6681, 0.4955], ["Mg", "2a", 0, 0, 0], ["Si", "4e", 0.3593, 0.8593, 0.0684], ["O", "2c", 0, 0.5, 0.8156], ["O", "4e", 0.3584, 0.8584, 0.7479], ["O", "8f", 0.0819, 0.1851, 0.7829]], "relaxed_in": "r²SCAN0", "starting_structure": "a calculated one from the Materials Project"}, "values": {"bulk_modulus_in_GPa": 101, "shear_modulus_in_GPa": 43, "Young's_modulus_in_GPa": 112}, "notes_on_the_results": {"notes": ["Elastic constants in GPa (atoms relaxed under strains of about 1%, x along a and y in the plane of a and b): C₁₁ = 166, C₁₂ = 92.3, C₁₃ = 56.6, C₃₃ = 171, C₄₄ = 30.1, C₆₆ = 66.7.", "A polycrystal, by Hill's mean: bulk modulus 101 GPa, shear modulus 42.6 GPa, Young's modulus 112 GPa, Poisson's ratio 0.32.", "Held at r²SCAN0's lattice and not its own, and with its atoms relaxed, r²SCAN gives a bulk modulus of 102 GPa and a shear modulus of 42.6 GPa."]}, "run_times": {"this_calculation": ["r²SCAN relaxation in a fixed cell for the elastic constants, 5 runs (24 atoms, 72 k-points): from 27 s (6 steps) to 78 s (7 steps) on 16 vCPUs (AMD EPYC), summing to 3.9 min.", "r²SCAN0 relaxation in a fixed cell for the elastic constants, 4 runs (24 atoms, 12 k-points): from 2.1 min (5 steps) to 4.2 min (6 steps) on 16 vCPUs (AMD EPYC), summing to 13 min.", "r²SCAN single point for the elastic constants, 8 runs (24 atoms): from 9 s (12 k-points) to 26 s (72 k-points) on 4 vCPUs (AMD EPYC), summing to 2.1 min.", "Together these used 4.5 vCPU-hours."]}}